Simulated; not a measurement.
{"series": "Monolayers of α-In₂Se₃'s type, with Se–Al–Te–X–Se from the bottom", "what_changes": "the element X", "about": "These values are gathered from the members' own records, and the series may have further members that aren't given here. A pair of members is compared in the methods that have both. The methods disagree on it if two put it in opposite orders, each by more than any stated margin, and it's otherwise too close to tell if one is within that margin. Signs are counted likewise. A percentage is null where the mean size is within the margin. Agreement between methods doesn't show that they're right.", "quantities": [{"quantity": "the size of the polarisation, in pC/m", "methods_and_checks": ["Plane-wave PAW DFT in VASP, for free-standing layers with static nuclei, each in its method's own structure. Any values in HSE06 or the RPA are instead single points on the r²SCAN+rVV10 structures. Each layer's type of structure is assumed, and it may never have been made in that form. The cell is hexagonal, with 5 atoms. In the polar form the planes are stacked as AbBcA from the bottom, so that the lower metal is fourfold and the upper one sixfold, and reversal swaps those. The polar shift is the middle anion's height over the metals' mean. A metal counts as sixfold if its second distance to that anion is under 1.38 times its first, unless both metals' are over 1.3 times and they have slid over 0.3 of the lattice constant from the stacking AbCaB. The barrier is the top of the path over the polar form, with that form's lattice held. Polarisations, energies and gaps weren't checked against measurements. r²SCAN+rVV10's polar displacements are 21% off those measured in bulk crystals."], "members": [{"member": "AlInSe₂Te (Se–Al–Te–In–Se from the bottom)", "note": "In PBEsol and LDA it's unstable, and is left out. In r²SCAN+rVV10, r²SCAN, PBEsol and LDA another form lies lower. Its two polarities differ, and r²SCAN+rVV10's barrier back is 62 meV. In r²SCAN+rVV10, r²SCAN, PBEsol and LDA its energies are single points with 18×18 k-points, which is finer than in most cases. Its HSE06 values are at 500 eV and 9×9 k-points, which is finer than in most cases. Its own record lists a doubt.", "r²SCAN+rVV10": 12.55, "r²SCAN": 12.38, "HSE06": 12.55}, {"member": "Al₂Se₂Te (Se–Al–Te–Al–Se from the bottom)", "note": "In r²SCAN+rVV10, r²SCAN, PBEsol and LDA another form lies lower. In PBEsol and LDA its path has a deeper well, and so a climb that is greater than the barrier. In r²SCAN+rVV10, r²SCAN, PBEsol and LDA its energies are single points with 18×18 k-points, which is finer than in most cases. Its own record lists a doubt.", "r²SCAN+rVV10": 15.14, "r²SCAN": 15.12, "PBEsol": 13.61, "LDA": 13.77, "HSE06": 15.21}], "agreement": {"margin": 0.1, "all methods": {"on_each_member's_sign": {"agree": 2, "disagree": 0}, "on_each_pair's_order": {"agree": 1, "disagree": 0}}, "r²SCAN against r²SCAN+rVV10": {"on_each_member's_sign": {"agree": 2, "disagree": 0}, "on_each_pair's_order": {"agree": 1, "disagree": 0}, "mean_difference": -0.095, "mean_absolute_difference_as_percent_of_the_mean_size": 0.7, "mean_absolute_difference_in_changes_between_members_as_percent_of_their_mean_size": 5.8}, "HSE06 against r²SCAN+rVV10": {"on_each_member's_sign": {"agree": 2, "disagree": 0}, "on_each_pair's_order": {"agree": 1, "disagree": 0}, "mean_difference": 0.035, "mean_absolute_difference_as_percent_of_the_mean_size": 0.3, "mean_absolute_difference_in_changes_between_members_as_percent_of_their_mean_size": 2.7}}}, {"quantity": "the barrier to uniform reversal with the lattice held, in meV per cell", "methods_and_checks": ["Plane-wave PAW DFT in VASP, for free-standing layers with static nuclei, each in its method's own structure. Any values in HSE06 or the RPA are instead single points on the r²SCAN+rVV10 structures. Each layer's type of structure is assumed, and it may never have been made in that form. The cell is hexagonal, with 5 atoms. In the polar form the planes are stacked as AbBcA from the bottom, so that the lower metal is fourfold and the upper one sixfold, and reversal swaps those. The polar shift is the middle anion's height over the metals' mean. A metal counts as sixfold if its second distance to that anion is under 1.38 times its first, unless both metals' are over 1.3 times and they have slid over 0.3 of the lattice constant from the stacking AbCaB. The barrier is the top of the path over the polar form, with that form's lattice held. Polarisations, energies and gaps weren't checked against measurements. r²SCAN+rVV10's polar displacements are 21% off those measured in bulk crystals."], "members": [{"member": "AlInSe₂Te (Se–Al–Te–In–Se from the bottom)", "note": "In PBEsol and LDA it's unstable, and is left out. In r²SCAN+rVV10, r²SCAN, PBEsol and LDA another form lies lower. Its two polarities differ, and r²SCAN+rVV10's barrier back is 62 meV. In r²SCAN+rVV10, r²SCAN, PBEsol and LDA its energies are single points with 18×18 k-points, which is finer than in most cases. Its HSE06 values are at 500 eV and 9×9 k-points, which is finer than in most cases. Its own record lists a doubt.", "r²SCAN+rVV10": 43.89, "r²SCAN": 64.18, "HSE06": 12.93}, {"member": "Al₂Se₂Te (Se–Al–Te–Al–Se from the bottom)", "note": "In r²SCAN+rVV10, r²SCAN, PBEsol and LDA another form lies lower. In PBEsol and LDA its path has a deeper well, and so a climb that is greater than the barrier. In r²SCAN+rVV10, r²SCAN, PBEsol and LDA its energies are single points with 18×18 k-points, which is finer than in most cases. Its own record lists a doubt.", "r²SCAN+rVV10": 66.76, "r²SCAN": 80.38, "PBEsol": 29.17, "LDA": 29.49, "HSE06": 58.91}], "agreement": {"margin": 0.5, "all methods": {"on_each_member's_sign": {"agree": 2, "disagree": 0}, "on_each_pair's_order": {"agree": 1, "disagree": 0}}, "r²SCAN against r²SCAN+rVV10": {"on_each_member's_sign": {"agree": 2, "disagree": 0}, "on_each_pair's_order": {"agree": 1, "disagree": 0}, "mean_difference": 17.0, "mean_absolute_difference_as_percent_of_the_mean_size": 30.6, "mean_absolute_difference_in_changes_between_members_as_percent_of_their_mean_size": 29.2}, "HSE06 against r²SCAN+rVV10": {"on_each_member's_sign": {"agree": 2, "disagree": 0}, "on_each_pair's_order": {"agree": 1, "disagree": 0}, "mean_difference": -19.4, "mean_absolute_difference_as_percent_of_the_mean_size": 35.1, "mean_absolute_difference_in_changes_between_members_as_percent_of_their_mean_size": 101.0}}}, {"quantity": "the energy with sixfold metals and the middle anion centred (AbCaB) over the polar form's, on that form's lattice, in meV per cell", "methods_and_checks": ["Plane-wave PAW DFT in VASP, for free-standing layers with static nuclei, each in its method's own structure. Any values in HSE06 or the RPA are instead single points on the r²SCAN+rVV10 structures. Each layer's type of structure is assumed, and it may never have been made in that form. The cell is hexagonal, with 5 atoms. In the polar form the planes are stacked as AbBcA from the bottom, so that the lower metal is fourfold and the upper one sixfold, and reversal swaps those. The polar shift is the middle anion's height over the metals' mean. A metal counts as sixfold if its second distance to that anion is under 1.38 times its first, unless both metals' are over 1.3 times and they have slid over 0.3 of the lattice constant from the stacking AbCaB. The barrier is the top of the path over the polar form, with that form's lattice held. Polarisations, energies and gaps weren't checked against measurements. r²SCAN+rVV10's polar displacements are 21% off those measured in bulk crystals."], "members": [{"member": "AlInSe₂Te (Se–Al–Te–In–Se from the bottom)", "note": "In PBEsol and LDA it's unstable, and is left out. In r²SCAN+rVV10, r²SCAN, PBEsol and LDA another form lies lower. Its two polarities differ, and r²SCAN+rVV10's barrier back is 62 meV. In r²SCAN+rVV10, r²SCAN, PBEsol and LDA its energies are single points with 18×18 k-points, which is finer than in most cases. Its HSE06 values are at 500 eV and 9×9 k-points, which is finer than in most cases. Its own record lists a doubt.", "r²SCAN+rVV10": 69.03, "r²SCAN": 120.5, "HSE06": 91.05}, {"member": "Al₂Se₂Te (Se–Al–Te–Al–Se from the bottom)", "note": "In r²SCAN+rVV10, r²SCAN, PBEsol and LDA another form lies lower. In PBEsol and LDA its path has a deeper well, and so a climb that is greater than the barrier. In r²SCAN+rVV10, r²SCAN, PBEsol and LDA its energies are single points with 18×18 k-points, which is finer than in most cases. Its own record lists a doubt.", "r²SCAN+rVV10": 88.32, "r²SCAN": 130.44, "PBEsol": -70.63, "LDA": -71.3, "HSE06": 113.57}], "agreement": {"margin": 0.5, "all methods": {"on_each_member's_sign": {"agree": 1, "disagree": 1}, "on_each_pair's_order": {"agree": 1, "disagree": 0}}, "r²SCAN against r²SCAN+rVV10": {"on_each_member's_sign": {"agree": 2, "disagree": 0}, "on_each_pair's_order": {"agree": 1, "disagree": 0}, "mean_difference": 46.8, "mean_absolute_difference_as_percent_of_the_mean_size": 59.5, "mean_absolute_difference_in_changes_between_members_as_percent_of_their_mean_size": 48.5}, "HSE06 against r²SCAN+rVV10": {"on_each_member's_sign": {"agree": 2, "disagree": 0}, "on_each_pair's_order": {"agree": 1, "disagree": 0}, "mean_difference": 23.6, "mean_absolute_difference_as_percent_of_the_mean_size": 30.0, "mean_absolute_difference_in_changes_between_members_as_percent_of_their_mean_size": 16.7}}}, {"quantity": "the polar shift, in Å", "methods_and_checks": ["Plane-wave PAW DFT in VASP, for free-standing layers with static nuclei, each in its method's own structure. Any values in HSE06 or the RPA are instead single points on the r²SCAN+rVV10 structures. Each layer's type of structure is assumed, and it may never have been made in that form. The cell is hexagonal, with 5 atoms. In the polar form the planes are stacked as AbBcA from the bottom, so that the lower metal is fourfold and the upper one sixfold, and reversal swaps those. The polar shift is the middle anion's height over the metals' mean. A metal counts as sixfold if its second distance to that anion is under 1.38 times its first, unless both metals' are over 1.3 times and they have slid over 0.3 of the lattice constant from the stacking AbCaB. The barrier is the top of the path over the polar form, with that form's lattice held. Polarisations, energies and gaps weren't checked against measurements. r²SCAN+rVV10's polar displacements are 21% off those measured in bulk crystals."], "members": [{"member": "AlInSe₂Te (Se–Al–Te–In–Se from the bottom)", "note": "In PBEsol and LDA it's unstable, and is left out. In r²SCAN+rVV10, r²SCAN, PBEsol and LDA another form lies lower. Its two polarities differ, and r²SCAN+rVV10's barrier back is 62 meV. In r²SCAN+rVV10, r²SCAN, PBEsol and LDA its energies are single points with 18×18 k-points, which is finer than in most cases. Its HSE06 values are at 500 eV and 9×9 k-points, which is finer than in most cases. Its own record lists a doubt.", "r²SCAN+rVV10": 0.29, "r²SCAN": 0.291}, {"member": "Al₂Se₂Te (Se–Al–Te–Al–Se from the bottom)", "note": "In r²SCAN+rVV10, r²SCAN, PBEsol and LDA another form lies lower. In PBEsol and LDA its path has a deeper well, and so a climb that is greater than the barrier. In r²SCAN+rVV10, r²SCAN, PBEsol and LDA its energies are single points with 18×18 k-points, which is finer than in most cases. Its own record lists a doubt.", "r²SCAN+rVV10": 0.376, "r²SCAN": 0.378, "PBEsol": 0.392, "LDA": 0.388}], "agreement": {"margin": 0.01, "all methods": {"on_each_member's_sign": {"agree": 2, "disagree": 0}, "on_each_pair's_order": {"agree": 1, "disagree": 0}}, "r²SCAN against r²SCAN+rVV10": {"on_each_member's_sign": {"agree": 2, "disagree": 0}, "on_each_pair's_order": {"agree": 1, "disagree": 0}, "mean_difference": 0.0015, "mean_absolute_difference_as_percent_of_the_mean_size": 0.5, "mean_absolute_difference_in_changes_between_members_as_percent_of_their_mean_size": 1.2}}}, {"quantity": "the gap, in eV", "methods_and_checks": ["Plane-wave PAW DFT in VASP, for free-standing layers with static nuclei, each in its method's own structure. Any values in HSE06 or the RPA are instead single points on the r²SCAN+rVV10 structures. Each layer's type of structure is assumed, and it may never have been made in that form. The cell is hexagonal, with 5 atoms. In the polar form the planes are stacked as AbBcA from the bottom, so that the lower metal is fourfold and the upper one sixfold, and reversal swaps those. The polar shift is the middle anion's height over the metals' mean. A metal counts as sixfold if its second distance to that anion is under 1.38 times its first, unless both metals' are over 1.3 times and they have slid over 0.3 of the lattice constant from the stacking AbCaB. The barrier is the top of the path over the polar form, with that form's lattice held. Polarisations, energies and gaps weren't checked against measurements. r²SCAN+rVV10's polar displacements are 21% off those measured in bulk crystals."], "members": [{"member": "AlInSe₂Te (Se–Al–Te–In–Se from the bottom)", "note": "In PBEsol and LDA it's unstable, and is left out. In r²SCAN+rVV10, r²SCAN, PBEsol and LDA another form lies lower. Its two polarities differ, and r²SCAN+rVV10's barrier back is 62 meV. In r²SCAN+rVV10, r²SCAN, PBEsol and LDA its energies are single points with 18×18 k-points, which is finer than in most cases. Its HSE06 values are at 500 eV and 9×9 k-points, which is finer than in most cases. Its own record lists a doubt.", "r²SCAN+rVV10": 0.349, "r²SCAN": 0.339, "HSE06": 0.568}, {"member": "Al₂Se₂Te (Se–Al–Te–Al–Se from the bottom)", "note": "In r²SCAN+rVV10, r²SCAN, PBEsol and LDA another form lies lower. In PBEsol and LDA its path has a deeper well, and so a climb that is greater than the barrier. In r²SCAN+rVV10, r²SCAN, PBEsol and LDA its energies are single points with 18×18 k-points, which is finer than in most cases. Its own record lists a doubt.", "r²SCAN+rVV10": 0.787, "r²SCAN": 0.834, "PBEsol": 0.475, "PBEsol with spin–orbit coupling": 0.204, "LDA": 0.423, "HSE06": 1.088}], "agreement": {"margin": 0.02, "all methods": {"on_each_member's_sign": {"agree": 2, "disagree": 0}, "on_each_pair's_order": {"agree": 1, "disagree": 0}}, "r²SCAN against r²SCAN+rVV10": {"on_each_member's_sign": {"agree": 2, "disagree": 0}, "on_each_pair's_order": {"agree": 1, "disagree": 0}, "mean_difference": 0.0185, "mean_absolute_difference_as_percent_of_the_mean_size": 5.0, "mean_absolute_difference_in_changes_between_members_as_percent_of_their_mean_size": 13.0}, "HSE06 against r²SCAN+rVV10": {"on_each_member's_sign": {"agree": 2, "disagree": 0}, "on_each_pair's_order": {"agree": 1, "disagree": 0}, "mean_difference": 0.26, "mean_absolute_difference_as_percent_of_the_mean_size": 45.8, "mean_absolute_difference_in_changes_between_members_as_percent_of_their_mean_size": 18.7}}}]}